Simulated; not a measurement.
{"formula": "RbSr2USe5", "space_group": "Immm", "property": "band gap", "method": {"name": "HSE06, without phonons or spin–orbit coupling", "program": "dft", "known_error": "We have no test on such magnets, and in our tests on four magnetic dioxides of actinides HSE06 missed the measured gap by 0.3 eV on average."}, "notes": ["Whether the gap is direct is judged in the zone of the magnetic cell, which is twice as large as the crystal's primitive cell and folds its bands.", "Spin–orbit coupling, which is left out, splits a partly filled f shell, and may change this gap markedly.", "The remaining notes are on the crystal's structure and ground state.", "A partly filled 5f shell has several states in r²SCAN, and a calculation can end in one that is up to 0.1 eV per atom above the lowest, with another gap and another ranking of the magnetic orders.", "The ground state's moments on uranium are the spins alone, without the orbital moments that spin–orbit coupling brings. The real moments on uranium, and their order, may be quite different, or they may vanish.", "r²SCAN puts the filled 5f levels of uranium too high and the empty ones too low, so the real gap may be much wider than r²SCAN's.", "r²SCAN+rVV10 can choose the wrong magnetic order, or give one to a crystal that really has none."], "caution": "The crystal's structure or ground state is in some doubt; see the notes after the results.", "values": {"band_gap_eV": 1.49, "gap_type": "indirect, but nearly direct", "least_direct_gap_eV": 1.5, "band_gap_with_spin_orbit_eV": null}, "structure": {"cell": {"a": 5.301, "b": 7.673, "c": 14.76}, "sites": [["Rb", "2a", 0, 0, 0], ["Sr", "4j", 0.5, 0, 0.2911], ["U", "2c", 0.5, 0.5, 0], ["Se", "2d", 0.5, 0, 0.5], ["Se", "8l", 0, 0.2391, 0.3631]], "relaxed_in": "r²SCAN+rVV10", "starting_structure": "a calculated one from the Alexandria database"}, "ground_state": {"method": "r²SCAN+rVV10", "program": "dft", "energy_above_hull_meV_per_atom": 87, "band_gap_eV": 0.85, "band_gap_with_spin_orbit_eV": 0.66, "magnetic_order": "antiferromagnetic", "kind_of_order_is_decided_in_this_method": false}, "notes_on_the_results": {"notes": ["HSE06 with spin–orbit coupling isn't set up here for magnets. The change that the coupling makes in r²SCAN+rVV10 would leave a gap of 1.30 eV, but what it does to this partly filled shell there needn't hold in HSE06.", "The remaining notes are on the crystal's structure and ground state.", "The magnetic order is undecided, since the states that were compared may fill their orbitals differently."]}, "run_times": {"this_property": ["HSE06 single point with band energies, 2 runs (18 atoms, 18 k-points, bands at 6 k-points, spin-polarised): 11 to 16 min each on 32 vCPUs (Intel Xeon).", "PBEsol+U single point, 2 runs (18 atoms, 5 k-points, spin-polarised): 27 to 44 s each on 4 vCPUs (Intel Xeon).", "PBEsol+U search for the lowest filling of the orbitals (18 atoms, 5 k-points, spin-polarised, light settings): 37 s on 4 vCPUs (Intel Xeon).", "Together these used 14 vCPU-hours."]}}